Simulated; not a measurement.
{"formula": "BaMn2As2", "space_group": "I4/mmm", "property": "sound speeds, the Debye temperature, and rough estimates of the thermal conductivity", "method": {"name": "Christoffel's equation for sound, starting from the crystal as relaxed in r²SCAN+D4", "program": "dft", "run_in": "r²SCAN+D4", "by_quantity": ["Debye temperature, longitudinal speed of sound, transverse speed of sound: r²SCAN+D4, from the elastic constants"], "in_general": "The elastic constants, from strained cells in the ground state's own method, give the speeds and the Debye temperature. Cahill's model gives the conductivity of a glass, and Slack's formula a rough one for the crystal, with no scattering calculated and the anharmonicity guessed from Poisson's ratio. In our test on 51 measured crystals, with r²SCAN's elastic constants, Slack's was typically off by a factor of 2.6, either way. The ground state's own program gives the stresses. Our own scripts fit the elastic constants to them, and apply the published formulas."}, "structure": {"cell": {"a": 4.145, "c": 13.423}, "sites": [["Ba", "2a", 0, 0, 0], ["Mn", "4d", 0, 0.5, 0.25], ["As", "4e", 0, 0, 0.3598]], "relaxed_in": "r²SCAN+D4", "starting_structure": "a calculated one from the Materials Project"}, "values": {"longitudinal_sound_speed_of_a_polycrystal_in_km/s": 4.03, "shear_sound_speed_of_a_polycrystal_in_km/s": 2.33, "Debye_mean_of_the_sound_speeds_in_km/s": 2.57, "highest_sound_speed_in_any_direction_in_km/s": 4.44, "lowest_sound_speed_in_any_direction_in_km/s": 2.11, "acoustic_impedance_of_a_polycrystal_in_MRayl": 23.0, "Debye_temperature_from_the_elastic_constants_in_K": 269, "least_lattice_thermal_conductivity_at_300_K_by_Cahill's_model_in_W/(m_K)": 0.57, "lattice_thermal_conductivity_at_300_K_by_Slack's_formula_in_W/(m_K)": 7.2}, "notes_on_the_results": {"notes": ["Sound, from the elastic constants by the DFT code's r²SCAN+D4: in a polycrystal 4.03 km/s lengthwise and 2.33 in shear, from a bulk modulus of 51.4 GPa, a shear modulus of 31.1 GPa and a density of 5.72 g/cm³. Its acoustic impedance is 23.0 MRayl.", "The three waves' speeds in km/s are 4.44, 2.41 and 2.11 along a; 3.79, 2.11 and 2.11 along c. Over all directions they range from 2.11 to 4.44.", "Debye temperature: 269 K, from a mean speed of 2.57 km/s, which is over the single crystal's directions and weights the slowest waves most.", "Cahill's model gives 0.57 W/(m K) at 300 K for the conductivity that its lattice would have as a glass, which is roughly the least that it could have.", "Slack's formula gives 7.2 W/(m K) at 300 K, for 5 atoms in the primitive cell and a Grüneisen parameter of 1.49, which is only guessed from Poisson's ratio, 0.25. No scattering of phonons was calculated.", "A scan of these strained cells with the program dftd4 found no sharp step in D4."]}, "run_times": {"this_calculation": ["r²SCAN+D4 relaxation in a fixed cell for the elastic constants, 5 runs (5 atoms, 512 k-points, spin-polarised): from 9 s (1 step) to 32 s (3 steps) on 16 vCPUs, summing to 2.2 min.", "dftd4, D4 dispersion coefficients under strain (5 atoms): 1 s on 4 vCPUs (AMD EPYC).", "Together these used 35 vCPU-minutes."]}}